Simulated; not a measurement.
{"formula": "Cs2Ag2SeS", "space_group": "P2_1/m", "property": "spin–orbit splittings at the band edges", "method": {"name": "r²SCAN with spin–orbit coupling", "program": "dft", "known_error": "In our tests on 11 semiconductors with no atom heavier than tellurium, r²SCAN's split-off energies were typically 5% under the measured ones (in Carrier and Wei, arXiv:cond-mat/0403409), while its gaps are usually too narrow, and its spin splittings have had only one test against measurement (Sakano et al., arXiv:1205.3005)."}, "notes": ["The bands, and so the gap, were made self-consistent with spin–orbit coupling, with no atom moved.", "The crystal has an inversion, which with time reversal keeps every level twofold, so no band's spins are split.", "Coordinates of k are in the reciprocal axes of the conventional cell.", "The remaining notes are on the crystal's structure and ground state.", "r²SCAN+rVV10 puts Cu's and Ag's filled d levels too high, so such a compound's gap is typically 0.6 to 1.1 eV too narrow, and can close."], "values": {"r²SCAN_gap_without_the_coupling_eV": 2.34, "r²SCAN_gap_with_the_coupling_eV": 2.33, "valence_top_at": "Γ", "conduction_bottom_at": "near k = (0, 0, 0.08)", "valence_spin_splitting_meV": 0, "valence_spin_splitting_coefficient_α_eV_Å": 0, "conduction_spin_splitting_meV": 0, "conduction_spin_splitting_coefficient_α_eV_Å": 0}, "structure": {"cell": {"a": 6.712, "b": 5.957, "c": 12.027, "beta": 89.38}, "sites": [["Cs", "2e", 0.0065, 0.25, 0.6637], ["Cs", "2e", 0.4622, 0.25, 0.1528], ["Ag", "2a", 0, 0, 0], ["Ag", "2d", 0.5, 0, 0.5], ["Se", "2e", 0.7402, 0.25, 0.404], ["S", "2e", 0.7694, 0.25, 0.9203]], "relaxed_in": "r²SCAN+rVV10", "starting_structure": "a calculated one from the Open Quantum Materials Database"}, "ground_state": {"method": "r²SCAN+rVV10", "program": "dft", "energy_above_hull_meV_per_atom": 28, "magnetic_order": "none"}, "notes_on_the_results": {"notes": ["Without the coupling, neither edge is a threefold level that lies clear of the other bands, so no split-off energy is given."]}, "run_times": {"this_property": ["r²SCAN single point (12 atoms, 24 k-points): 13 s on 4 vCPUs (Intel Xeon).", "r²SCAN single point (12 atoms, 100 k-points): 9 s on 16 vCPUs (Intel Xeon).", "r²SCAN single point with band energies (12 atoms, 24 k-points, bands at 71 k-points): 13 s on 16 vCPUs (Intel Xeon).", "r²SCAN single point with band energies (12 atoms, 24 k-points, bands at 5 k-points): 12 s on 4 vCPUs (Intel Xeon).", "r²SCAN+SOC single point with band energies (12 atoms, 24 k-points, with a search for the band edges over many further k-points): 27 s on 16 vCPUs (Intel Xeon).", "Together these used 15 vCPU-minutes."]}}